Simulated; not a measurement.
{"formula": "MgCd3O4", "space_group": "P-43m", "property": "point defect", "of": {"defect": "interstitial Mg"}, "method": {"name": "HSE06 supercell at one k-point, with the atoms held where r²SCAN left them after a search in PBEsol, and corrected for its size", "program": "VASP 6.6.1, with our DFT code for the band gap and the permittivities, and pydefect 0.10.1 for the correction"}, "notes": ["Charges from +2 to 0 were calculated, in a supercell of 64 atoms whose images lie 9.9 Å apart. There, at one mean-value k-point, away from Γ, VASP relaxed six defect structures with PBEsol, and then, with r²SCAN, the best at each charge that the defect held. A relaxation stops, often at its first step in the second functional, once it is predicted to gain under 4 meV more in the first or 8 meV in the second, and that gain is counted. One that runs out of steps may have up to 50 meV left. The size correction (after Kumagai and Oba) uses a static permittivity of 9.4.", "Only its likeliest places were calculated, so a lower one may have been missed. Only the nearest neighbours are listed, so longer bonds may be left out.", "A shallow level's depth isn't the hybrid's own, since the model takes its mass and permittivity from the study in r²SCAN.", "The remaining notes are on the crystal's structure and ground state.", "The gap of an oxide of Zn, Cd, In or tetravalent Sn in r²SCAN is often half the real one."], "caution": "Some of these results are doubtful; see the notes after them.", "values": {"host_band_gap_eV": 1.83, "stable_charges": [2, 1, 0], "further_charges_may_be_stable": true, "transition_levels": [{"charges": "+2/+1", "above_valence_band_eV": 1.71, "below_conduction_band_eV": 0.12, "kind": "shallow donor"}, {"charges": "+1/0", "above_valence_band_eV": 1.8, "below_conduction_band_eV": 0.03, "kind": "shallow donor"}]}, "structure": {"cell": {"a": 4.938}, "sites": [["Mg", "1a", 0, 0, 0], ["Cd", "3c", 0, 0.5, 0.5], ["O", "4e", 0.2315, 0.2315, 0.2315]], "relaxed_in": "r²SCAN", "starting_structure": "a calculated one from the Alexandria database"}, "ground_state": {"method": "r²SCAN", "program": "our DFT code", "energy_above_hull_meV_per_atom": 110, "magnetic_order": "none"}, "notes_on_the_results": {"notes": ["VASP then ran HSE06 on two of the defect's structures and on the perfect cell, with the atoms held. Those are the states that were stable in r²SCAN or might become so, and the hybrid hasn't tested any other charge. The valence-band top is the perfect cell's highest level, moved by r²SCAN's step from its k-point to the true top, and the gap of 1.8 eV is HSE06's by our DFT code.", "As the Fermi level rises through the gap, the defect's charge goes from +2 to +1, then 0. (+2/+1) is shallow: no deeper state of its electron was found, and a hydrogen-like model with a calculated band mass of 0.19 free-electron masses binds it by roughly 0.12 eV. (+1/0) is shallow: no deeper state of its electron was found, and a hydrogen-like model with a calculated band mass of 0.19 free-electron masses binds it by roughly 0.029 eV. No negative state was found to be stable in the gap.", "Counting from the valence-band top, the study from r²SCAN's energies, in the same gap, has (+2/+1) shallow, about 0.12 eV from the conduction-band bottom by a hydrogen-like model; (+1/0) shallow, about 0.029 eV from the conduction-band bottom by a hydrogen-like model.", "At a charge of +2, it has 4 O at 1.93 Å.", "In HSE06 some of the charge is in a band at a charge of +1, so that state is left out.", "No run was made at a negative charge, since the search stops where PBEsol shows no level of the defect's own for more electrons, so such a state isn't ruled out.", "These further numbers aren't settled. A state at a charge of +1 isn't counted, since some of the charge is in a band. If it is counted, then by HSE06's own states, at +2 and +1, (+2/+1) lies 0.05 eV inside the conduction band. The energy of so spread an electron depends on the cell. At its one k-point, the perfect crystal's lowest empty level lies 0.82 eV above the conduction-band bottom, and the electron gains up to 0.14 eV by exchange with itself.", "The remaining notes are on the crystal's structure and ground state.", "Another structure of this formula, one built by analogy with a form of CaCd₃O₄, in space group Cmmm, lies 49 meV per atom below the crystal."], "on_the_method": {"known_error": "This sort of defect wasn't checked systematically, but donors' levels deeper than 0.1 eV were 0.3 eV from measured ones on average, and anion vacancies' 0.5 eV."}}, "run_times": {"this_property": ["Our DFT code, r²SCAN single point (8 atoms, 5×5×5 k-mesh): 4 s on 4 vCPUs (AMD EPYC 9R45).", "Our DFT code, HSE06 single point (8 atoms, 128 k-points): 15 s on 16 vCPUs (AMD EPYC).", "Our DFT code, HSE06 single point with band energies (8 atoms, 128 k-points, bands at 1 k-point): 24 s on 16 vCPUs (AMD EPYC).", "Our DFT code, r²SCAN single point with band energies (8 atoms, 256 k-points, bands at 4 k-points): 8 s on 4 vCPUs (AMD EPYC).", "Our DFT code, r²SCAN DFPT Γ-point phonons, permittivity and Born charges with their ground state (8 atoms, 256 k-points, further k-points of its own for the field's response): 47 s on 16 vCPUs (AMD EPYC).", "pydefect, finite-size charge corrections, 7 runs: 2 to 3 s each on 4 vCPUs, summing to 16 s.", "Its runs, timed or not, include those on the perfect crystal, and the semilocal search for the defect's structures."]}}